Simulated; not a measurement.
{"formula": "Ba4Sn3O10", "space_group": "Cmce", "property": "large polarons", "method": {"name": "r²SCAN, by Fröhlich's model and Feynman's solution of it, from the band masses, the Born charges and the vibrations at Γ", "program": "dft", "known_error": "In our tests on six simple semiconductors and halides, the electrons' coupling lay within 20% of the value that follows from measurements in five (listed by Devreese, arXiv:cond-mat/0004497) and was half of it in CuCl (whose measured phonon we took from memory), and holes, edges of d or f bands and compounds of Pb, Bi or Po weren't tested."}, "notes": ["Spin–orbit coupling is left out. Where an edge is made of the levels of Sn, other than s levels, it can change that carrier's mass severalfold, and the other values change with the mass.", "Masses are in electron masses, at the polar phonons' energy from each band edge, and α is the Fröhlich coupling. The model leaves out short-range forces, which can trap a carrier whatever its α.", "Here k is in the reciprocal vectors of the cell that is given.", "The remaining notes are on the crystal's structure and ground state.", "The gap in r²SCAN is typically 20 to 30% too narrow, by our tests."], "caution": "The crystal's structure or ground state is in some doubt; see the notes after the results.", "structure": {"cell": {"a": 5.983, "b": 13.424, "c": 13.841}, "sites": [["Ba", "8f", 0, 0.032, 0.3573], ["Ba", "8f", 0, 0.2357, 0.114], ["Sn", "4a", 0, 0, 0], ["Sn", "8f", 0, 0.1353, 0.8452], ["O", "8e", 0.25, 0.3858, 0.25], ["O", "8f", 0, 0.0315, 0.1456], ["O", "8f", 0, 0.2181, 0.3362], ["O", "16g", 0.2271, 0.1116, 0.9622]], "relaxed_in": "r²SCAN", "starting_structure": "a calculated one from the Materials Project"}, "values": {"electron_frohlich_coupling": 2.67, "electron_polaron_binding_meV": 117, "electron_polaron_mass_m_e": 0.68, "hole_frohlich_coupling": null, "hole_polaron_binding_meV": null, "hole_polaron_mass_m_e": null, "mean_longitudinal_polar_phonon_meV": 42}, "ground_state": {"method": "r²SCAN", "program": "dft", "energy_above_hull_meV_per_atom": 80, "magnetic_order": "none"}, "notes_on_the_results": {"notes": ["ε∞ is 3.77 and ε₀ is 24.8, and 1/ε∞ − 1/ε₀, as a mean over directions, is 0.223. The longitudinal polar modes that screen most lie between 17 and 87 meV. One mean stands for them only roughly.", "Electrons, at Γ: the conductivity mass is 0.40, and α uses ⟨√m⟩² = 0.40. Summed over the polar modes, α is 2.67, and with a mean phonon of 42 meV the length √(ħ/2mω) is 15.1 Å. The polaron is bound by 117 meV, and its mass is 0.68.", "Holes, at a point near k = (0.52, 0, 0): the conductivity mass is 3.2, and α uses ⟨√m⟩² = 3.8. Summed over the polar modes, α is 8.44, and with a mean phonon of 42 meV the length √(ħ/2mω) is 4.9 Å. The polaron is bound by 436 meV, and its mass is 190. By direction and band, the masses run from about 2.0 to 8.8 or more, so one mass stands for them only roughly. The polaron's binding and mass are unsure, since so strongly coupled a carrier may well trap itself and hop, which a large polaron's model doesn't describe. None of these numbers for the holes counts as a value, since in r²SCAN another valley at the zone-boundary point k = (0, 1, 0), or a flat stretch of the band, lies within 0.05 eV of their edge, and the model leaves that out.", "The remaining notes are on the crystal's structure and ground state.", "The crystal lies 80 meV per atom above another structure of this formula, one from the Materials Project in space group I4/mmm."]}, "run_times": {"this_property": ["r²SCAN DFPT Γ-point phonons, permittivity and Born charges with their ground state (34 atoms, 16 k-points, further k-points of its own for the field's response): 6.3 min on 4 vCPUs (AMD EPYC).", "r²SCAN single point with band energies, 5 runs (34 atoms, 16 k-points): from 26 s (bands at 5 k-points) to 1.8 min (bands at 98 k-points) on 4 vCPUs, summing to 4.8 min.", "Together these used 44 vCPU-minutes."]}}